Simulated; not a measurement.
{"material": "P2₁/c Co₂Al₉(001) on P-6m2 WN(10-10)", "family": "joints between two conductors", "design": {"substrate": "WN", "film": "Co2Al9", "fit": 1}, "method": "One abrupt interface between two stoichiometric slabs in vacuum, at 0 K, with the film strained to the substrate. Indices are on the axes of each space group's standard setting. Each crystal was relaxed beforehand in r²SCAN+rVV10 in VASP. The learned potential PET-MAD ranked its faces and endings, and with D3 chose the arrangement, and but for magnetic metals and some other magnets set the film's thinning and inner displacements and each slab's far face, which DFT holds as they are. r²SCAN+rVV10 in our DFT code (PAW, 480 eV, dipole correction) relaxed up to 6 Å on each side of the interface, and the same atoms of each slab alone, for up to three pairs of endings. The values are those of the pair with the highest work of separation less the cost of its two cuts, which is the potential's less what the bare slabs gain in DFT.", "check_against_measurements": {"summary": "The works were compared with published values for 30 pairs. The 6 pairs of solid elements, whose values rest on estimated surface energies, were 0.27 J/m² off (root mean square), but the 24 of a metal on a carbide, nitride or boride, mostly measured as liquid drops and then raised by 28% (the median by which the solid metals' calculated surface energies exceed their liquids' measured surface tensions), were 1.3 J/m² too high on average, and their differences hardly beat predicting none (1.15 against 1.26 J/m²). The work functions of 41 faces, nearly all of elements, were 0.31 eV off, and 0.11 eV too low on average. Works between other compounds, and the distance, are unchecked. About a fifth of the library was added after this comparison: most of its magnets, ordered alloys and semimetals, every crystal of over 24 atoms, and those with Pr, Nd or a noble gas.", "properties": {"work of separation": {"bar": "missed, with an error in a change of 1.18 J/m², against a bar of 0.45 and 1.44 for predicting no change", "least_change_taken_as_resolved": "1.45 J/m²"}, "contact potential": {"bar": "missed, with an error in a change of 0.41 eV, against a bar of 0.30 and 0.82 for predicting no change", "least_change_taken_as_resolved": "0.45 eV"}}}, "warnings": ["Nothing tests whether the two crystals would react, or whether this interface could be grown. Other faces, endings or oxygen contents can give very different values."], "substrate": {"formula": "WN", "space_group": "P-6m2", "lattice_lengths_A": [2.845, 2.845, 2.888], "face": "(10-10)", "cells_in_the_ending": 1, "outer_planes_before_relaxing": "N, W at 0.8 Å, N at 2.5 Å", "bare_work_function_eV": 5.09}, "film": {"formula": "Co2Al9", "space_group": "P2_1/c", "lattice_lengths_A": [6.127, 6.216, 8.448], "face": "(001)", "cells_in_the_ending": 1, "outer_planes_before_relaxing": "Co, Al₂ at 0.5 Å, Al₂ at 0.9 Å, Co at 1.4 Å", "note": "The lattice lengths are the unstrained crystal's, and the bare levels the strained film's.", "bare_work_function_eV": 4.43}, "fit": "2 cells of Co₂Al₉(001) on 9 of WN(10-10), with [1-10] along [1-210], in 73.9 Å² and 156 atoms; the film is strained by −0.4% and −2.5% in the plane and +1.1% along its normal", "values": {"work_of_separation_J_per_m2": 2.26, "shortest_distance_across_A": 1.97, "contact_potential_eV": -0.66}, "standard_errors": {}, "definitions": {"work_of_separation_J_per_m2": "The energy to part the interface into two relaxed slabs, with the film still strained.", "shortest_distance_across_A": "The shortest distance between an atom of the substrate and one of the film.", "contact_potential_eV": "The film's work function less the substrate's, on the bare faces that join."}, "search": ["the learned potential PET-MAD, with D3's dispersion, relaxed 32 placings of 2 pairs of endings, and has a work of separation of 2.19 J/m² for this one", "WN ends, before relaxing and in one cell of its face, in N, W at 0.8 Å, N at 2.5 Å", "Co₂Al₉ ends, before relaxing and in one cell of its face, in Co, Al₂ at 0.5 Å, Al₂ at 0.9 Å, Co at 1.4 Å"], "other_endings": ["in the same DFT with Co₂Al₉ ending in Al, Al₃ at 0.4 Å, Al at 0.7 Å, Co at 1.8 Å, which ranks 0.20 J/m² behind: contact potential −0.94 eV and work of separation 2.09 J/m² (its joined cell's furthest atom, of Al, moved 0.67 Å)"], "bonding": "shortest distance across 1.97 Å (Al–N, the film's atom first); contacts within 1.17 times their covalent radii and 0.7 Å of both atoms' shortest: Al–N 10.8 per nm² at 1.97–2.14 Å, Co–N 5.4 per nm² at 2.00–2.02 Å, Co–W 5.4 per nm² at 2.60–2.62 Å", "structure": {"cell_A": [[8.535, 0.0, 0.0], [0.0, 8.663, 0.0], [0.0, 0.0, 38.4]], "symbols": "W N W N W N W N W N W N W N W N W N W N W N W N W N W N W N W N W N W N W N W N W N W N W N W N W N W N W N W N W N W N W N W N W N W N W N W N W N W N W N W N W N W N W N W N W N Al Al Al Al Al Co Al Al Al Al Co Al Al Al Al Al Co Al Al Al Al Co Al Al Al Al Al Co Al Al Al Al Co Al Al Al Al Al Co Al Al Al Al Co Al Al Al Al Al Co Al Al Al Al Co Al Al Al Al Al Co Al Al Al Al Co", "substrate_atoms": 90, "positions_from_the_learned_potential_A": [[0.0, 8.66, 7.53], [1.42, 1.44, 8.25], [1.42, 8.66, 9.9], [2.84, 1.45, 10.74], [0.0, 0.0, 12.38], [1.42, 1.44, 13.2], [1.42, 8.64, 14.84], [2.84, 1.45, 15.64], [8.5, 8.64, 17.26], [1.39, 1.41, 18.06], [0.0, 2.89, 7.53], [1.42, 4.33, 8.25], [1.42, 2.89, 9.9], [2.84, 4.33, 10.74], [0.0, 2.89, 12.38], [1.42, 4.33, 13.2], [1.43, 2.88, 14.84], [2.85, 4.36, 15.63], [0.01, 2.85, 17.25], [1.45, 4.27, 18.06], [0.0, 5.77, 7.53], [1.42, 7.22, 8.25], [1.42, 5.77, 9.9], [2.84, 7.22, 10.74], [0.0, 5.78, 12.38], [1.42, 7.22, 13.2], [1.44, 5.77, 14.84], [2.83, 7.2, 15.63], [8.52, 5.74, 17.3], [1.38, 7.18, 18.08], [2.85, 8.66, 7.53], [4.27, 1.44, 8.25], [4.27, 8.66, 9.9], [5.69, 1.45, 10.74], [2.84, 0.0, 12.38], [4.27, 1.44, 13.2], [4.24, 0.01, 14.84], [5.67, 1.47, 15.59], [2.81, 8.66, 17.28], [4.3, 1.49, 18.09], [2.85, 2.89, 7.53], [4.27, 4.33, 8.25], [4.27, 2.89, 9.9], [5.69, 4.33, 10.74], [2.84, 2.89, 12.38], [4.27, 4.33, 13.2], [4.27, 2.91, 14.84], [5.7, 4.38, 15.64], [2.88, 2.88, 17.27], [4.31, 4.36, 18.03], [2.85, 5.77, 7.53], [4.27, 7.22, 8.25], [4.27, 5.77, 9.9], [5.69, 7.22, 10.74], [2.84, 5.78, 12.38], [4.27, 7.22, 13.2], [4.25, 5.79, 14.84], [5.68, 7.24, 15.64], [2.84, 5.78, 17.29], [4.23, 7.28, 18.06], [5.69, 8.66, 7.53], [7.11, 1.44, 8.25], [7.11, 8.66, 9.9], [8.53, 1.45, 10.74], [5.69, 0.0, 12.38], [7.11, 1.44, 13.2], [7.1, 8.66, 14.83], [0.01, 1.42, 15.59], [5.67, 0.03, 17.27], [7.12, 1.44, 17.9], [5.69, 2.89, 7.53], [7.11, 4.33, 8.25], [7.11, 2.89, 9.9], [8.53, 4.33, 10.74], [5.69, 2.89, 12.38], [7.11, 4.33, 13.2], [7.12, 2.89, 14.83], [0.01, 4.33, 15.64], [5.72, 2.9, 17.27], [7.16, 4.27, 18.1], [5.69, 5.77, 7.53], [7.11, 7.22, 8.25], [7.11, 5.77, 9.9], [8.53, 7.22, 10.74], [5.69, 5.78, 12.38], [7.11, 7.22, 13.2], [7.11, 5.77, 14.85], [8.53, 7.18, 15.65], [5.71, 5.81, 17.28], [7.07, 7.26, 18.09], [2.64, 8.12, 30.87], [1.73, 5.41, 30.72], [1.03, 2.9, 30.78], [4.42, 4.55, 30.69], [3.48, 2.01, 30.25], [3.51, 6.37, 29.44], [0.02, 4.22, 28.69], [1.38, 7.2, 28.66], [2.74, 4.2, 28.49], [1.36, 1.31, 28.5], [3.54, 2.04, 27.82], [3.59, 6.36, 26.87], [1.05, 5.47, 26.47], [7.06, 4.61, 26.47], [4.54, 3.77, 26.41], [2.01, 2.87, 26.12], [2.08, 7.2, 25.07], [8.53, 3.6, 24.51], [2.91, 5.05, 24.49], [4.21, 2.05, 24.2], [1.41, 0.68, 24.13], [2.09, 2.91, 23.62], [2.14, 7.29, 22.6], [1.25, 4.77, 22.3], [0.39, 2.29, 22.18], [3.82, 3.93, 22.2], [2.93, 1.33, 21.85], [2.9, 5.75, 20.92], [7.38, 3.51, 20.04], [0.93, 6.57, 19.95], [2.06, 3.79, 19.87], [4.8, 4.91, 19.82], [2.84, 1.45, 19.47], [6.91, 3.79, 30.87], [6.0, 1.08, 30.72], [5.3, 7.23, 30.78], [0.15, 0.22, 30.69], [7.75, 6.35, 30.25], [7.77, 2.03, 29.44], [4.28, 8.55, 28.69], [5.65, 2.87, 28.66], [7.0, 8.53, 28.49], [5.63, 5.64, 28.5], [7.8, 6.37, 27.82], [7.86, 2.03, 26.87], [5.31, 1.14, 26.47], [2.79, 0.28, 26.47], [0.27, 8.1, 26.41], [6.27, 7.2, 26.12], [6.34, 2.87, 25.07], [4.26, 7.89, 24.49], [7.16, 0.71, 24.5], [8.5, 6.4, 24.19], [5.67, 5.01, 24.14], [6.36, 7.22, 23.61], [6.32, 2.92, 22.67], [5.47, 0.36, 22.31], [4.73, 6.52, 22.08], [8.16, 8.31, 22.27], [7.28, 5.69, 21.86], [7.17, 1.41, 21.04], [3.61, 7.77, 19.91], [5.09, 1.89, 20.03], [6.67, 8.04, 19.95], [0.59, 0.93, 19.87], [7.11, 5.77, 19.48]], "relaxed_positions_A": [[0.0, 8.66, 7.53], [1.42, 1.44, 8.25], [1.42, 8.66, 9.9], [2.84, 1.45, 10.74], [0.0, 0.0, 12.38], [1.42, 1.44, 13.2], [1.4, 8.68, 14.86], [2.85, 1.45, 15.66], [8.51, 8.66, 17.27], [1.4, 1.43, 18.1], [0.0, 2.89, 7.53], [1.42, 4.33, 8.25], [1.42, 2.89, 9.9], [2.84, 4.33, 10.74], [0.0, 2.89, 12.38], [1.42, 4.33, 13.2], [1.41, 2.89, 14.83], [2.85, 4.25, 15.63], [-0.01, 2.88, 17.27], [1.44, 4.27, 18.08], [0.0, 5.77, 7.53], [1.42, 7.22, 8.25], [1.42, 5.77, 9.9], [2.84, 7.22, 10.74], [0.0, 5.78, 12.38], [1.42, 7.22, 13.2], [1.5, 5.78, 14.89], [2.84, 7.31, 15.65], [8.53, 5.76, 17.33], [1.38, 7.22, 18.1], [2.85, 8.66, 7.53], [4.27, 1.44, 8.25], [4.27, 8.66, 9.9], [5.69, 1.45, 10.74], [2.84, 0.0, 12.38], [4.27, 1.44, 13.2], [4.27, 0.01, 14.83], [5.67, 1.43, 15.6], [2.84, 8.68, 17.32], [4.3, 1.49, 18.15], [2.85, 2.89, 7.53], [4.27, 4.33, 8.25], [4.27, 2.89, 9.9], [5.69, 4.33, 10.74], [2.84, 2.89, 12.38], [4.27, 4.33, 13.2], [4.3, 2.88, 14.85], [5.69, 4.4, 15.67], [2.87, 2.88, 17.31], [4.3, 4.34, 18.08], [2.85, 5.77, 7.53], [4.27, 7.22, 8.25], [4.27, 5.77, 9.9], [5.69, 7.22, 10.74], [2.84, 5.78, 12.38], [4.27, 7.22, 13.2], [4.2, 5.78, 14.9], [5.68, 7.21, 15.66], [2.84, 5.79, 17.23], [4.25, 7.3, 18.12], [5.69, 8.66, 7.53], [7.11, 1.44, 8.25], [7.11, 8.66, 9.9], [8.53, 1.45, 10.74], [5.69, 0.0, 12.38], [7.11, 1.44, 13.2], [7.12, 8.65, 14.86], [0.02, 1.45, 15.6], [5.69, 0.03, 17.28], [7.12, 1.45, 17.92], [5.69, 2.89, 7.53], [7.11, 4.33, 8.25], [7.11, 2.89, 9.9], [8.53, 4.33, 10.74], [5.69, 2.89, 12.38], [7.11, 4.33, 13.2], [7.1, 2.91, 14.87], [0.01, 4.37, 15.66], [5.72, 2.89, 17.27], [7.15, 4.31, 18.15], [5.69, 5.77, 7.53], [7.11, 7.22, 8.25], [7.11, 5.77, 9.9], [8.53, 7.22, 10.74], [5.69, 5.78, 12.38], [7.11, 7.22, 13.2], [7.11, 5.78, 14.86], [8.53, 7.16, 15.67], [5.69, 5.8, 17.33], [7.08, 7.25, 18.13], [2.59, 8.14, 30.98], [1.68, 5.43, 30.84], [0.98, 2.91, 30.89], [4.37, 4.56, 30.8], [3.43, 2.03, 30.36], [3.45, 6.38, 29.55], [-0.03, 4.23, 28.8], [1.33, 7.21, 28.77], [2.68, 4.22, 28.6], [1.31, 1.32, 28.61], [3.48, 2.05, 27.94], [3.54, 6.38, 26.98], [0.99, 5.48, 26.59], [7.0, 4.63, 26.58], [4.49, 3.79, 26.53], [1.96, 2.88, 26.24], [2.02, 7.21, 25.18], [8.47, 3.66, 24.6], [2.84, 5.08, 24.54], [4.16, 2.05, 24.3], [1.36, 0.67, 24.27], [2.03, 2.92, 23.72], [2.03, 7.26, 22.69], [1.14, 4.72, 22.34], [0.27, 2.2, 22.4], [3.74, 3.91, 22.27], [2.83, 1.3, 21.9], [2.84, 5.74, 21.03], [7.38, 3.51, 20.1], [0.93, 6.57, 19.97], [2.06, 3.81, 19.89], [4.76, 5.0, 19.89], [2.83, 1.46, 19.51], [6.86, 3.81, 30.98], [5.95, 1.1, 30.84], [5.25, 7.24, 30.89], [0.1, 0.23, 30.8], [7.7, 6.36, 30.36], [7.72, 2.05, 29.55], [4.23, 8.56, 28.8], [5.6, 2.88, 28.77], [6.95, 8.55, 28.6], [5.58, 5.66, 28.61], [7.75, 6.38, 27.94], [7.81, 2.04, 26.98], [5.26, 1.15, 26.59], [2.74, 0.3, 26.58], [0.22, 8.12, 26.53], [6.22, 7.21, 26.24], [6.29, 2.88, 25.18], [4.19, 7.95, 24.57], [7.1, 0.74, 24.56], [8.44, 6.4, 24.3], [5.61, 5.01, 24.28], [6.31, 7.23, 23.71], [6.24, 2.92, 22.74], [5.4, 0.31, 22.33], [4.59, 6.47, 22.29], [8.08, 8.3, 22.34], [7.18, 5.71, 21.91], [7.11, 1.41, 21.12], [3.56, 7.75, 19.99], [5.06, 1.94, 20.1], [6.75, 8.1, 19.92], [0.52, 1.17, 19.89], [7.1, 5.78, 19.51]], "largest_force_eV_per_A": 0.049}, "run_times": ["structure search with the learned potential PET-MAD and D3 (156 atoms): 210 s on 16 vCPUs (AMD EPYC).", "r²SCAN+rVV10 relaxation of a slab in our DFT code, 5 runs (66 to 156 atoms): 41 to 897 s each on 16 vCPUs (AMD EPYC, Intel Xeon).", "r²SCAN+rVV10 single point of a slab in our DFT code, 5 runs (66 to 156 atoms): 37 to 332 s each on 16 vCPUs (Intel Xeon)."]}